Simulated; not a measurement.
{"material": "Ho on GaN(10-10)", "family": "contacts to nitride semiconductors", "design": {"semiconductor": "GaN", "face": "(10-10)", "contact": "Ho"}, "name": "Ho on GaN(10-10)", "semiconductor": "GaN", "semiconductor_face": "(10-10)", "contact": "Ho", "contact_structure": "hcp", "contact_space_group": "P6_3/mmc", "spin": "none, so any magnetic order is left out", "terminating_element": null, "segregated_element": null, "method": "Periodic cells of alternating semiconductor and contact, each with two interfaces and its own orientation of the contact, which takes the strain. The learned potential PET-MAD chose each cell's endings and arrangement. Our DFT code then relaxed all but the semiconductor's middle in r²SCAN (PAW, 480 eV). That build's own runs of the bulk crystals set its energies and levels against tables of the crystals' lattices, energies of formation and HSE06 band edges. Those tables and the comparison with measurements were made beforehand, with older builds of our DFT code. A barrier joins r²SCAN's Fermi level to the bulk's HSE06 band edges through the electrostatic potential in that middle, with spin–orbit coupling in the valence edge. It and the interface energy are means of the cell's two interfaces. The interface energy is against the bulk semiconductor and the strained contact, whose strain energy is r²SCAN's, at the chemical potentials given, which are in the middle of any range that is left free, and against the pure element for any added atoms. What any stress in that crystal adds to their difference is taken out. The comparison with measurements doesn't test that strain energy. The interface energy with no reservoir has each cell at the potentials that favour it least, of those that the two crystals allow. A relaxation has settled once its forces are under 0.12 eV/Å and the next step promises under 0.03 eV, or once they are under 0.35 eV/Å and two steps have gained under 0.03 eV.", "check_against_measurements": {"summary": "This method failed its comparison with measurements on such contacts. Against published electron barriers of 13 contacts on GaN and AlN, it was 1.16 eV off (root mean square), though studies of n-type and p-type layers differ by more than that among themselves. Within one study, the difference between two contacts was 1.00 eV off, which is worse than the 0.42 eV of predicting none. AlGaN₂, BN, most compounds and interface energies are unchecked. That comparison came before the search was made to favour stoichiometric faces, and a rerun of most of its cases was still worse than predicting none. The calculated gaps of GaN and AlN are 3.15 and 5.61 eV, against a measured 3.43 (Liu et al., MRS Proceedings) and 6.02 (Physical Review B 82, 075208, 2010). So these values are this method's, and aren't known to be a real contact's.", "properties": {}}, "notes": ["the 4f electrons of Ho are held in the core, as for a trivalent atom", "every interface is clean and at 0 K; the search lets the outer 3 to 4 Å of each crystal mix, which for a reactive metal can take up most or all of the contact, as that may be only 11 Å thick", "the search is short and can miss the lowest arrangement, and the barriers have no image lowering or band bending", "the k-mesh is shifted to leave out the zone's centre, so states at a band's very edge aren't sampled; a negative barrier means that the Fermi level lies in the band, and its size is rough", "VASP supplied the band edges' small steps from the k-mesh to the true extrema, and the spin–orbit shift", "the learned potential was given Y in place of Ho", "in choosing the cells, any more or less N than a stoichiometric face has was priced at whichever end of the semiconductor's range of chemical potentials favours it least"], "caution": "Some of these results are doubtful; see the notes after them.", "electron_barrier_eV": 0.4, "hole_barrier_eV": 2.75, "hse06_band_gap_eV": 3.15, "interface_energy_J_per_m2": -1.77, "interface_energy_with_no_reservoir_J_per_m2": -1.61, "values_are": "means over the cells", "cells_without_a_result": 0, "barrier_standard_error_eV": 0.27, "barrier_standard_error_is": "from the 0.27 eV by which such a contact's cells usually scatter", "chemical_potentials_against_the_elements_eV": {"Ga": -0.65, "N": -0.65, "Ho": 0.0}, "cells": [{"contact_face": "(0001)", "contact_strains_percent": [2.1, -4.0], "area_angstrom2": 33.1, "formula": "Ga29Ho20N30", "electron_barrier_eV": 0.4, "hole_barrier_eV": 2.75, "interface_energy_J_per_m2": -1.77, "rough_electron_barriers_at_the_semiconductors_upper_and_lower_faces_from_the_field_in_its_middle_eV": [0.3, 0.51], "k_mesh": [6, 6, 1], "largest_force_eV_per_angstrom": 0.09, "relaxation_settled": true, "thickest_mixed_layer_angstrom": 3.4, "contact_atoms": 20, "contact_atoms_over_3.6_angstrom_from_the_semiconductors": 7, "structure_from_the_learned_potential": {"lattice_angstrom": [[3.188, 5.194, 0.0], [-3.188, 5.194, 0.0], [1.841, -1.014, 39.215]], "species": ["Ho", "Ho", "Ho", "Ga", "Ho", "Ho", "Ho", "N", "N", "Ho", "Ga", "Ga", "N", "N", "N", "N", "Ga", "Ga", "Ga", "Ga", "N", "N", "Ga", "N", "Ga", "N", "Ga", "N", "Ga", "N", "Ga", "N", "Ga", "N", "Ga", "N", "Ga", "N", "Ga", "N", "Ga", "N", "Ga", "N", "Ga", "N", "Ga", "N", "Ga", "N", "Ga", "N", "Ga", "N", "Ga", "N", "Ga", "N", "N", "Ga", "N", "Ga", "Ho", "Ho", "Ga", "N", "N", "Ho", "Ho", "Ga", "Ho", "Ho", "Ho", "Ho", "Ho", "Ho", "Ho", "Ho", "Ho"], "cartesian_positions_angstrom": [[1.833, 7.218, -15.581], [1.832, 3.695, -15.556], [-1.421, 5.444, -14.682], [2.07, 5.464, -13.196], [0.245, 2.92, -12.437], [0.269, 7.879, -12.387], [-1.594, 5.41, -10.523], [1.59, 2.892, -10.451], [-1.603, 3.026, -10.444], [1.621, 5.201, -10.334], [-0.046, 2.576, -9.245], [0.008, 7.762, -9.234], [-0.023, 5.849, -9.114], [0.033, 0.667, -9.098], [-0.001, 3.24, -7.429], [-0.002, 8.433, -7.426], [-0.006, 5.196, -7.315], [0.01, 10.391, -7.308], [-1.597, 7.782, -6.458], [1.594, 7.78, -6.454], [1.594, 5.827, -6.415], [-1.593, 5.83, -6.405], [1.594, 5.192, -4.578], [1.593, 3.236, -4.625], [-1.593, 5.192, -4.574], [-1.595, 3.235, -4.624], [0.0, 2.599, -3.682], [0.0, 0.642, -3.682], [0.0, 7.792, -3.682], [0.0, 5.836, -3.682], [0.0, 0.002, -1.841], [0.0, 8.433, -1.841], [0.0, 5.196, -1.841], [0.0, 3.239, -1.841], [1.594, 2.599, -0.92], [-1.594, 5.836, -0.92], [-1.594, 2.599, -0.92], [1.594, 5.836, -0.92], [-1.594, 5.196, 0.92], [-1.594, 3.239, 0.92], [1.594, 5.196, 0.92], [1.594, 3.239, 0.92], [0.0, 7.792, 1.841], [0.0, 5.836, 1.841], [0.0, 2.599, 1.841], [0.0, 0.642, 1.841], [0.0, 5.196, 3.682], [0.0, 3.239, 3.682], [0.0, 0.002, 3.682], [0.0, 8.433, 3.682], [-1.589, 2.622, 4.621], [1.596, 5.86, 4.602], [1.594, 2.577, 4.548], [-1.6, 5.819, 4.623], [1.599, 5.168, 6.38], [1.6, 3.224, 6.352], [-1.617, 5.232, 6.464], [-1.581, 3.264, 6.542], [0.009, 5.789, 7.415], [-0.064, 7.804, 7.379], [-0.042, 0.609, 7.5], [0.106, 2.627, 7.454], [1.463, 5.956, 9.197], [-1.595, 4.378, 9.451], [-1.41, 8.199, 9.586], [-1.289, 6.378, 10.512], [1.728, 7.675, 10.667], [0.197, 1.791, 11.884], [0.153, 7.169, 12.06], [1.71, 4.472, 12.598], [-1.394, 4.444, 14.722], [1.776, 6.119, 15.122], [-1.465, 7.93, 15.144], [-2.576, 6.139, 17.949], [0.52, 4.453, 17.936], [0.618, 7.954, 17.928], [1.657, 6.141, 20.809], [-1.423, 4.443, 20.906], [-1.522, 7.962, 20.816]]}, "structure_relaxed_in_r2scan": {"lattice_angstrom": [[3.188, 5.194, 0.0], [-3.188, 5.194, 0.0], [1.687, -1.053, 38.764]], "species": ["Ho", "Ho", "Ho", "Ga", "Ho", "Ho", "Ho", "N", "N", "Ho", "Ga", "Ga", "N", "N", "N", "N", "Ga", "Ga", "Ga", "Ga", "N", "N", "Ga", "N", "Ga", "N", "Ga", "N", "Ga", "N", "Ga", "N", "Ga", "N", "Ga", "N", "Ga", "N", "Ga", "N", "Ga", "N", "Ga", "N", "Ga", "N", "Ga", "N", "Ga", "N", "Ga", "N", "Ga", "N", "Ga", "N", "Ga", "N", "N", "Ga", "N", "Ga", "Ho", "Ho", "Ga", "N", "N", "Ho", "Ho", "Ga", "Ho", "Ho", "Ho", "Ho", "Ho", "Ho", "Ho", "Ho", "Ho"], "cartesian_positions_angstrom": [[2.154, 7.196, -15.53], [2.184, 3.725, -15.471], [-1.148, 5.453, -14.7], [2.406, 5.462, -13.113], [0.476, 2.986, -12.517], [0.491, 7.799, -12.416], [-1.644, 5.417, -10.549], [1.526, 2.919, -10.415], [-1.671, 3.067, -10.389], [1.58, 5.201, -10.324], [-0.097, 2.585, -9.259], [-0.052, 7.768, -9.241], [-0.088, 5.85, -9.119], [-0.018, 0.669, -9.096], [-0.027, 3.245, -7.414], [-0.029, 8.437, -7.407], [-0.038, 5.202, -7.333], [-0.015, 10.396, -7.322], [-1.622, 7.79, -6.464], [1.571, 7.786, -6.464], [1.567, 5.834, -6.416], [-1.617, 5.839, -6.403], [1.591, 5.195, -4.592], [1.591, 3.238, -4.616], [-1.596, 5.194, -4.585], [-1.597, 3.236, -4.616], [0.0, 2.599, -3.682], [0.0, 0.642, -3.682], [0.0, 7.792, -3.682], [0.0, 5.836, -3.682], [0.0, 0.002, -1.841], [0.0, 8.433, -1.841], [0.0, 5.196, -1.841], [0.0, 3.239, -1.841], [1.594, 2.599, -0.92], [-1.594, 5.836, -0.92], [-1.594, 2.599, -0.92], [1.594, 5.836, -0.92], [-1.594, 5.196, 0.92], [-1.594, 3.239, 0.92], [1.594, 5.196, 0.92], [1.594, 3.239, 0.92], [0.0, 7.792, 1.841], [0.0, 5.836, 1.841], [0.0, 2.599, 1.841], [0.0, 0.642, 1.841], [0.0, 5.196, 3.682], [0.0, 3.239, 3.682], [0.0, 0.002, 3.682], [0.0, 8.433, 3.682], [-1.592, 2.62, 4.635], [1.595, 5.855, 4.599], [1.594, 2.576, 4.565], [-1.596, 5.82, 4.617], [1.598, 5.163, 6.399], [1.602, 3.215, 6.364], [-1.598, 5.238, 6.48], [-1.584, 3.264, 6.517], [0.026, 5.796, 7.446], [-0.06, 7.815, 7.417], [-0.029, 0.606, 7.478], [0.09, 2.63, 7.452], [1.557, 6.025, 9.185], [-1.572, 4.408, 9.525], [-1.484, 8.216, 9.603], [-1.452, 6.432, 10.537], [1.662, 7.711, 10.691], [0.109, 1.876, 11.972], [0.072, 7.136, 12.046], [1.642, 4.498, 12.563], [-1.433, 4.439, 14.703], [1.776, 6.17, 15.093], [-1.46, 7.896, 15.104], [-2.537, 6.154, 17.905], [0.561, 4.455, 17.764], [0.639, 7.965, 17.863], [1.71, 6.12, 20.579], [-1.34, 4.43, 20.662], [-1.458, 7.996, 20.617]]}}], "notes_on_the_results": {"notes": ["a thin film of so reactive a metal may not keep the strain whose energy is taken out of the interface energy, and that strain energy is worth about 0.06 J/m², or 3% of the interface energy", "in its cell the two crystals have mixed, so the interface isn't abrupt: the barrier there is that of the mixed layer found, and not of the contact's own crystal and face, and the interface energy includes the heat of that reaction, as far as this thin cell and short search let it go", "the search could add or remove atoms at the chemical potentials given, as if from a reservoir, and the interface energy includes what that gained; had the two crystals been their only source, with pure elements left over, the same cells would give −1.61 J/m², or less if those elements reacted in turn", "the bulk lattices, and any relaxation that isn't's, with its printed forces, are from older builds, which hold a lanthanide's 4f shell in the core by other PAW files: pslibrary's, with an added f projector"]}, "run_times": ["structure search with the learned potential PET-MAD (79 atoms): 343 s on 16 vCPUs (AMD EPYC).", "r²SCAN relaxation in our DFT code (79 atoms): 154 s on 16 vCPUs (AMD EPYC).", "r²SCAN single point of a contact's cell in our DFT code (79 atoms): 185 s on 16 vCPUs (Intel Xeon).", "r²SCAN single point of the bulk semiconductor in our DFT code (4 atoms): 3 s on 16 vCPUs (AMD EPYC).", "r²SCAN single points of the bulk references in our DFT code, 2 runs (2 to 4 atoms): 4 to 9 s each on 8 vCPUs (AMD EPYC, Intel Xeon).", "r²SCAN single points of the bulk references in our DFT code, 2 runs (2 to 4 atoms): 5 to 7 s each on 16 vCPUs (AMD EPYC).", "r²SCAN relaxation of the bulk contact, strained and unstrained, in our DFT code (2 atoms): 68 s on 4 vCPUs (Intel Xeon)."]}